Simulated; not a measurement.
{"formula": "HgBeTe2", "space_group": "P-4m2", "property": "relaxed structure and formation energy", "method": {"name": "r²SCAN+rVV10", "program": "dft", "known_error": "On compounds with a large volume per atom in our tests, it missed measured formation enthalpies by 0.06 eV per atom and volumes by 1.7% on average. Its competing phases and elements may have used one too. Put on one zero, their energies agreed within 0.13 meV per atom in nine of ten, but about one magnetic run in fifty ended in another state."}, "notes": ["A learned potential took the relaxation's first steps, and DFT finished it. No distortion of lower symmetry was looked for, except any that an order of spins or orbitals brings, so the crystal may be unstable against one.", "The values with spin–orbit coupling rest on a further run, with no atom moved. All the others leave it out.", "The hull is built from a list of measured and predicted phases of these elements, in the same method. Most of those were relaxed by a learned potential and then loosely by DFT, which in a few left the potential's cell as it was.", "The formation energy is relative to solid Hg, hcp Be and trigonal Te.", "Our list of phases has no other structure of this formula, so none was compared.", "Without spin–orbit coupling, a narrow gap in r²SCAN+rVV10 of a compound of Sb, Te, Hg or Tl can be too wide as well as too narrow.", "With spin–orbit coupling a gap in r²SCAN+rVV10 is usually too narrow, so it needn't be nearer the real one than the gap without."], "structure": {"cell": {"a": 4.238, "c": 6.248}, "sites": [["Hg", "1a", 0, 0, 0], ["Be", "1c", 0.5, 0.5, 0.5], ["Te", "2g", 0, 0.5, 0.2919]], "relaxed_in": "r²SCAN+rVV10", "before_relaxation": {"source": "a calculated one from the Open Quantum Materials Database", "space_group": "P-4m2", "cell": {"a": 4.284, "c": 6.351}, "sites": [["Hg", "1a", 0, 0, 0], ["Be", "1c", 0.5, 0.5, 0.5], ["Te", "2g", 0, 0.5, 0.2949]]}}, "values": {"formation_energy_eV_per_atom": -0.259, "energy_above_hull_meV_per_atom": 52, "cohesive_energy_eV_per_atom": 2.67, "band_gap_eV": 0.75, "gap_is_direct": false, "least_direct_gap_eV": 1.11, "density_g_per_cm3": 6.88, "volume_Å3_per_atom": 28.05, "magnetic_order": "none", "formation_energy_with_spin_orbit_eV_per_atom": -0.264, "band_gap_with_spin_orbit_eV": 0.49, "least_direct_gap_with_spin_orbit_eV": 0.87, "dimensions_of_bonding": 3, "is_polar": false, "nearest_neighbours_Å": {"Be–Te": 2.49, "Hg–Te": 2.8}, "neighbours": {"Hg": "4 Te at 2.80 Å [HgTe₄ tetrahedron, angles 99 to 115°]", "Be": "4 Te at 2.49 Å [BeTe₄ tetrahedron, angles 106 to 117°]", "Te": "2 Be at 2.49 Å (117° apart) and 2 Hg at 2.80 Å"}, "lowest_mixture_of_other_formulas": [{"formula": "BeTe", "space_group": "F-43m", "share_of_atoms": 0.5, "formation_energy_eV_per_atom": -0.461, "structure_is_from": "the Materials Project"}, {"formula": "HgTe", "space_group": "F-43m", "share_of_atoms": 0.5, "formation_energy_eV_per_atom": -0.161, "structure_is_from": "the Materials Project"}], "energy_above_that_mixture_meV_per_atom": 52}, "notes_on_the_results": {"notes": ["Through its 4 Te, Hg shares corners with 4 Hg (Hg–Te–Hg 99°) and 8 Be. Through its 4 Te, Be shares corners with 8 Hg and 4 Be (Be–Te–Be 117°).", "No moments survive from a start with parallel spins.", "The band gap is indirect, from Γ to M. The least direct gap lies at Γ."]}, "run_times": {"relaxation_and_ground_state": ["The learned potential PET-MAD, first guess at the structure, which DFT may not use (4 atoms): 13 s on 4 vCPUs (Intel Xeon).", "r²SCAN+rVV10 single point, 3 runs (4 atoms): from 5 s (100 k-points) to 12 s (384 k-points) on 4 vCPUs (AMD EPYC), summing to 25 s.", "r²SCAN+rVV10 relaxation (4 atoms, 150 k-points, 5 steps): 12 s on 4 vCPUs (AMD EPYC).", "r²SCAN+rVV10 single point with band energies, 2 runs (4 atoms, 192 k-points): 9 s (bands at 13 k-points) and 15 s (bands at 123 k-points) on 4 vCPUs.", "r²SCAN+rVV10+SOC single point with band energies (4 atoms, 100 k-points, bands at 10 k-points): 12 s on 4 vCPUs (AMD EPYC).", "r²SCAN+rVV10+SOC single point with band energies (4 atoms, 100 k-points, with a search for the band edges over many further k-points): 8 s on 16 vCPUs (AMD EPYC).", "Together these used 7.9 vCPU-minutes."]}}